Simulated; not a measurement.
{"material": "Zr₃Au on GaN(0001)", "family": "contacts to nitride semiconductors", "design": {"semiconductor": "GaN", "face": "(0001)", "contact": "Zr3Au"}, "name": "Zr₃Au on GaN(0001)", "semiconductor": "GaN", "semiconductor_face": "(0001)", "contact": "Zr3Au", "contact_structure": "relaxed from COD 1510331", "contact_space_group": "Pm-3n", "spin": "none, so any magnetic order is left out", "terminating_element": null, "segregated_element": null, "method": "Periodic cells of alternating semiconductor and contact, each with two interfaces and its own orientation of the contact, which takes the strain. The learned potential PET-MAD chose each cell's endings and arrangement. Our DFT code then relaxed all but the semiconductor's middle in r²SCAN (PAW, 480 eV). A barrier joins r²SCAN's Fermi level to the bulk's HSE06 band edges through the electrostatic potential in that middle, with spin–orbit coupling in the valence edge. It is the named face's, and the interface energy is the mean of that face's and the opposite one's. The interface energy is against the bulk semiconductor and the strained contact, whose strain energy is the learned potential's, at the chemical potentials given, which are in the middle of any range that is left free, and against the pure element for any added atoms. That with no reservoir has each cell at the potentials that favour it least, of those that the two crystals allow. A relaxation has settled once its forces are under 0.12 eV/Å and the next step promises under 0.03 eV, or once they are under 0.35 eV/Å and two steps have gained under 0.03 eV.", "check_against_measurements": {"summary": "This method failed its comparison with measurements on such contacts. Against published electron barriers of 13 contacts on GaN and AlN, it was 1.16 eV off (root mean square), though studies of n-type and p-type layers differ by more than that among themselves. Within one study, the difference between two contacts was 1.00 eV off, which is worse than the 0.42 eV of predicting none. AlGaN₂, BN, most compounds and interface energies are unchecked. That comparison came before the search was made to favour stoichiometric faces, and a rerun of most of its cases was still worse than predicting none. The calculated gaps of GaN and AlN are 3.15 and 5.61 eV, against a measured 3.43 (Liu et al., MRS Proceedings) and 6.02 (Physical Review B 82, 075208, 2010). So these values are this method's, and aren't known to be a real contact's.", "properties": {}}, "notes": ["on this polar face the barrier is rough, as the potential's slope in the semiconductor's middle is followed in a straight line to the face", "every interface is clean and at 0 K; the search lets the outer 3 to 4 Å of each crystal mix, which for a reactive metal can take up most or all of the contact, as that may be only 11 Å thick", "the search is short and can miss the lowest arrangement, and the barriers have no image lowering or band bending", "the k-mesh is shifted to leave out the zone's centre, so states at a band's very edge aren't sampled; a negative barrier means that the Fermi level lies in the band, and its size is rough", "VASP supplied the band edges' small steps from the k-mesh to the true extrema, and the spin–orbit shift", "in choosing the cells, any more or less N than a stoichiometric face has was priced at whichever end of the semiconductor's range of chemical potentials favours it least", "the search could add or remove outer atoms, so the element that meets the contact needn't be the one that usually ends this face"], "caution": "Some of these results are doubtful; see the notes after them.", "electron_barrier_eV": 1.67, "hole_barrier_eV": 1.48, "hse06_band_gap_eV": 3.15, "interface_energy_J_per_m2": -0.26, "interface_energy_with_no_reservoir_J_per_m2": 0.6, "values_are": "means over the cells", "cells_without_a_result": 0, "barrier_standard_error_eV": 0.27, "barrier_standard_error_is": "from the 0.27 eV by which such a contact's cells usually scatter", "chemical_potentials_against_the_elements_eV": {"Ga": -0.65, "N": -0.65, "Zr": -0.26, "Au": -0.77}, "cells": [{"contact_face": "(210)", "contact_strains_percent": [3.5, 0.3], "area_angstrom2": 70.4, "formula": "Au11Ga63N73Zr37", "electron_barrier_eV": 1.67, "hole_barrier_eV": 1.48, "interface_energy_J_per_m2": -0.26, "rough_electron_barrier_at_the_opposite_face_eV": 0.08, "depth_of_the_deepest_atom_whose_bonding_differs_from_the_bulks_angstrom": 5.1, "k_mesh": [6, 2, 1], "largest_force_eV_per_angstrom": 0.092, "relaxation_settled": true, "thickest_mixed_layer_angstrom": 1.9, "contact_atoms": 48, "contact_atoms_over_3.6_angstrom_from_the_semiconductors": 27, "structure_from_the_learned_potential": {"lattice_angstrom": [[0.0, 5.523, 0.0], [-12.754, 0.0, 0.0], [5.901, 0.468, 37.029]], "species": ["Zr", "Zr", "Zr", "Zr", "Au", "Zr", "Au", "Zr", "Au", "Zr", "Zr", "Zr", "Zr", "N", "N", "N", "N", "N", "N", "N", "N", "Zr", "Ga", "Ga", "Ga", "Ga", "Ga", "Ga", "Ga", "N", "N", "N", "N", "N", "N", "N", "N", "Ga", "Ga", "Ga", "Ga", "Ga", "Ga", "Ga", "Ga", "N", "N", "N", "N", "N", "N", "N", "N", "Ga", "Ga", "Ga", "Ga", "Ga", "Ga", "Ga", "Ga", "N", "N", "N", "N", "N", "N", "N", "N", "Ga", "Ga", "Ga", "Ga", "Ga", "Ga", "Ga", "Ga", "N", "N", "N", "N", "N", "N", "N", "N", "Ga", "Ga", "Ga", "Ga", "Ga", "Ga", "Ga", "Ga", "N", "N", "N", "N", "N", "N", "N", "N", "Ga", "Ga", "Ga", "Ga", "Ga", "Ga", "Ga", "Ga", "N", "N", "N", "N", "N", "N", "N", "N", "Ga", "Ga", "Ga", "Ga", "Ga", "Ga", "Ga", "Ga", "N", "Ga", "N", "N", "Ga", "N", "Ga", "Ga", "Ga", "N", "Ga", "Ga", "Ga", "N", "N", "N", "N", "N", "N", "N", "N", "Zr", "Zr", "Zr", "Zr", "Zr", "N", "Zr", "N", "Au", "Zr", "N", "N", "Au", "Zr", "Zr", "Zr", "Zr", "Zr", "Au", "Zr", "Au", "Zr", "Zr", "Zr", "Zr", "Au", "Zr", "Zr", "Au", "Zr", "Zr", "Zr", "Zr", "Au", "Zr", "Zr", "Au", "Zr"], "cartesian_positions_angstrom": [[-6.677, 0.01, -15.063], [-6.602, 2.789, -15.038], [-3.606, 1.402, -15.04], [-9.929, 1.355, -15.018], [-0.289, 1.377, -14.92], [-11.764, 4.096, -14.49], [-4.123, 4.195, -14.081], [-9.353, 4.107, -13.0], [-8.01, 1.446, -12.97], [-1.823, 2.828, -12.807], [-1.811, 0.078, -12.665], [-11.312, 1.122, -12.396], [-4.938, 1.17, -12.349], [-9.753, -0.001, -10.985], [-0.067, 0.071, -10.848], [-6.135, 0.13, -10.777], [-3.129, 0.059, -10.796], [-11.172, 2.675, -10.782], [-4.743, 2.696, -10.731], [-7.989, 2.732, -10.707], [-1.612, 2.807, -10.64], [-7.912, 4.718, -10.248], [-11.275, 4.526, -10.166], [-4.653, 4.543, -10.129], [-9.58, 1.859, -10.059], [-0.058, 1.861, -10.0], [-6.357, 1.922, -9.978], [-3.158, 1.843, -9.972], [-1.581, 4.62, -9.981], [-11.176, 4.594, -8.197], [-4.754, 4.594, -8.155], [-7.968, 4.617, -8.133], [-9.57, 1.823, -8.134], [-0.002, 1.843, -8.091], [-6.376, 1.854, -8.072], [-1.585, 4.616, -8.077], [-3.182, 1.841, -8.062], [-11.161, 2.769, -7.466], [-9.592, 5.512, -7.469], [-6.342, 5.52, -7.458], [-7.983, 2.761, -7.448], [-12.736, 5.525, -7.444], [-4.771, 2.778, -7.431], [-3.19, 5.522, -7.429], [-1.589, 2.766, -7.421], [-9.572, -0.003, -5.536], [-11.155, 2.766, -5.531], [-6.371, -0.004, -5.525], [-7.977, 2.761, -5.519], [-3.189, -0.001, -5.503], [-4.783, 2.766, -5.505], [0.009, -0.0, -5.515], [-1.59, 2.764, -5.498], [-11.156, 4.6, -4.855], [0.007, 1.843, -4.858], [-7.972, 4.604, -4.867], [-9.568, 1.839, -4.862], [-4.781, 4.603, -4.849], [-6.378, 1.84, -4.861], [-1.59, 4.607, -4.854], [-3.187, 1.843, -4.853], [-11.16, 4.602, -2.917], [0.0, 1.841, -2.917], [-7.971, 4.602, -2.917], [-9.565, 1.841, -2.917], [-4.783, 4.602, -2.917], [-6.377, 1.841, -2.917], [-1.594, 4.602, -2.917], [-3.188, 1.841, -2.917], [-9.565, 0.0, -2.277], [-11.16, 2.761, -2.277], [-6.377, 0.0, -2.277], [-7.971, 2.761, -2.277], [-3.188, 0.0, -2.277], [-4.783, 2.761, -2.277], [0.0, 0.0, -2.277], [-1.594, 2.761, -2.277], [-9.565, 0.0, -0.32], [-11.16, 2.761, -0.32], [-6.377, 0.0, -0.32], [-7.971, 2.761, -0.32], [-3.188, 0.0, -0.32], [-4.783, 2.761, -0.32], [0.0, 0.0, -0.32], [-1.594, 2.761, -0.32], [-11.16, 4.602, 0.32], [0.0, 1.841, 0.32], [-7.971, 4.602, 0.32], [-9.565, 1.841, 0.32], [-4.783, 4.602, 0.32], [-6.377, 1.841, 0.32], [-1.594, 4.602, 0.32], [-3.188, 1.841, 0.32], [-11.16, 4.602, 2.277], [0.0, 1.841, 2.277], [-7.971, 4.602, 2.277], [-9.565, 1.841, 2.277], [-4.783, 4.602, 2.277], [-6.377, 1.841, 2.277], [-1.594, 4.602, 2.277], [-3.188, 1.841, 2.277], [-9.565, 0.0, 2.917], [-11.16, 2.761, 2.917], [-6.377, 0.0, 2.917], [-7.971, 2.761, 2.917], [-3.188, 0.0, 2.917], [-4.783, 2.761, 2.917], [0.0, 0.0, 2.917], [-1.594, 2.761, 2.917], [-9.484, 0.047, 4.839], [-11.191, 2.778, 4.886], [-6.333, -0.014, 4.911], [-8.051, 2.798, 4.836], [-3.172, -0.047, 4.961], [-4.82, 2.716, 4.91], [0.05, 0.0, 4.878], [-1.661, 2.768, 4.828], [-11.076, 4.628, 5.584], [-0.032, 1.854, 5.554], [-7.931, 4.61, 5.522], [-9.63, 1.856, 5.532], [-4.792, 4.534, 5.557], [-6.47, 1.841, 5.544], [-1.496, 4.577, 5.491], [-3.21, 1.819, 5.505], [-1.413, 4.391, 7.569], [-1.104, 2.365, 7.656], [-7.913, 4.404, 7.582], [-9.536, 1.634, 7.595], [-7.663, 2.388, 7.644], [-3.034, 1.674, 7.534], [-9.813, 5.126, 7.678], [-0.013, 5.16, 8.639], [-3.054, -0.203, 7.847], [0.053, 1.547, 9.009], [-6.344, 5.161, 8.484], [-10.877, 2.358, 8.782], [-4.476, 2.577, 8.452], [-11.039, 4.342, 8.997], [-6.229, 1.613, 8.777], [-4.712, 4.385, 7.645], [-0.618, 4.748, 10.594], [-1.928, -0.482, 10.901], [-6.035, 4.88, 10.46], [-10.662, 2.18, 10.754], [-4.115, 2.552, 10.398], [-0.002, 1.57, 11.186], [-11.193, 4.281, 11.147], [-5.84, 1.452, 10.847], [-3.911, 4.298, 11.342], [-7.463, 4.199, 11.869], [-7.486, 2.109, 12.044], [-9.518, 1.452, 12.327], [-9.417, 4.872, 12.219], [-2.587, 1.828, 12.409], [-1.052, 4.48, 12.806], [-11.987, 0.32, 12.763], [-12.142, 3.102, 12.806], [-5.641, 4.755, 13.748], [-10.917, 4.466, 14.128], [0.12, 1.71, 14.37], [-6.529, 1.904, 14.201], [-3.222, 0.439, 14.816], [-3.277, 3.249, 14.771], [-9.517, 1.87, 14.995], [-8.275, 4.658, 15.355], [-0.695, 4.592, 15.859], [-5.812, 4.63, 16.573], [-7.586, 1.879, 17.121], [-10.947, 3.221, 17.128], [-10.933, 0.457, 17.079], [-4.564, 1.876, 17.106], [-1.291, 1.885, 17.083], [-3.276, 4.627, 17.815], [-8.386, 4.633, 18.304], [-0.731, 4.629, 18.919], [-2.699, 1.88, 19.512], [-5.846, 3.243, 19.596], [-5.852, 0.49, 19.589], [0.516, 1.86, 19.54], [-8.978, 1.874, 19.579], [-10.957, 4.634, 20.116], [-3.288, 4.622, 20.888], [-8.402, 4.667, 21.305]]}, "structure_relaxed_in_r2scan": {"lattice_angstrom": [[0.0, 5.523, 0.0], [-12.754, 0.0, 0.0], [5.936, 0.392, 37.021]], "species": ["Zr", "Zr", "Zr", "Zr", "Au", "Zr", "Au", "Zr", "Au", "Zr", "Zr", "Zr", "Zr", "N", "N", "N", "N", "N", "N", "N", "N", "Zr", "Ga", "Ga", "Ga", "Ga", "Ga", "Ga", "Ga", "N", "N", "N", "N", "N", "N", "N", "N", "Ga", "Ga", "Ga", "Ga", "Ga", "Ga", "Ga", "Ga", "N", "N", "N", "N", "N", "N", "N", "N", "Ga", "Ga", "Ga", "Ga", "Ga", "Ga", "Ga", "Ga", "N", "N", "N", "N", "N", "N", "N", "N", "Ga", "Ga", "Ga", "Ga", "Ga", "Ga", "Ga", "Ga", "N", "N", "N", "N", "N", "N", "N", "N", "Ga", "Ga", "Ga", "Ga", "Ga", "Ga", "Ga", "Ga", "N", "N", "N", "N", "N", "N", "N", "N", "Ga", "Ga", "Ga", "Ga", "Ga", "Ga", "Ga", "Ga", "N", "N", "N", "N", "N", "N", "N", "N", "Ga", "Ga", "Ga", "Ga", "Ga", "Ga", "Ga", "Ga", "N", "Ga", "N", "N", "Ga", "N", "Ga", "Ga", "Ga", "N", "Ga", "Ga", "Ga", "N", "N", "N", "N", "N", "N", "N", "N", "Zr", "Zr", "Zr", "Zr", "Zr", "N", "Zr", "N", "Au", "Zr", "N", "N", "Au", "Zr", "Zr", "Zr", "Zr", "Zr", "Au", "Zr", "Au", "Zr", "Zr", "Zr", "Zr", "Au", "Zr", "Zr", "Au", "Zr", "Zr", "Zr", "Zr", "Au", "Zr", "Zr", "Au", "Zr"], "cartesian_positions_angstrom": [[-6.727, 0.08, -15.09], [-6.623, 2.846, -15.104], [-3.577, 1.463, -15.035], [-9.963, 1.44, -15.046], [-0.292, 1.44, -15.003], [-11.753, 4.183, -14.507], [-4.118, 4.242, -14.057], [-9.349, 4.231, -13.102], [-8.009, 1.503, -12.991], [-1.759, 2.898, -12.767], [-1.759, 0.152, -12.66], [-11.31, 1.154, -12.448], [-5.011, 1.208, -12.385], [-9.785, -0.006, -10.984], [-0.071, 0.057, -10.818], [-6.113, 0.126, -10.756], [-3.12, 0.054, -10.762], [-11.204, 2.668, -10.746], [-4.75, 2.715, -10.742], [-7.993, 2.714, -10.637], [-1.605, 2.789, -10.609], [-7.909, 4.715, -10.338], [-11.281, 4.522, -10.188], [-4.647, 4.552, -10.133], [-9.607, 1.838, -10.072], [-0.055, 1.834, -9.994], [-6.349, 1.915, -9.971], [-3.171, 1.838, -9.992], [-1.587, 4.61, -9.997], [-11.175, 4.59, -8.183], [-4.759, 4.591, -8.136], [-7.971, 4.627, -8.168], [-9.574, 1.821, -8.121], [-0.008, 1.833, -8.063], [-6.373, 1.855, -8.056], [-1.588, 4.61, -8.068], [-3.188, 1.839, -8.056], [-11.162, 2.764, -7.475], [-9.586, 5.507, -7.486], [-6.357, 5.514, -7.475], [-7.988, 2.774, -7.479], [-12.737, 5.513, -7.447], [-4.772, 2.776, -7.432], [-3.193, 5.519, -7.438], [-1.595, 2.761, -7.429], [-9.569, -0.007, -5.533], [-11.156, 2.762, -5.524], [-6.376, -0.006, -5.524], [-7.978, 2.764, -5.527], [-3.19, -0.003, -5.498], [-4.783, 2.763, -5.494], [0.008, -0.006, -5.505], [-1.593, 2.761, -5.492], [-11.155, 4.597, -4.86], [0.006, 1.84, -4.864], [-7.973, 4.602, -4.87], [-9.567, 1.838, -4.871], [-4.785, 4.603, -4.856], [-6.383, 1.84, -4.87], [-1.591, 4.603, -4.858], [-3.189, 1.84, -4.856], [-11.16, 4.602, -2.917], [0.0, 1.841, -2.917], [-7.971, 4.602, -2.917], [-9.565, 1.841, -2.917], [-4.783, 4.602, -2.917], [-6.377, 1.841, -2.917], [-1.594, 4.602, -2.917], [-3.188, 1.841, -2.917], [-9.565, 0.0, -2.277], [-11.16, 2.761, -2.277], [-6.377, 0.0, -2.277], [-7.971, 2.761, -2.277], [-3.188, 0.0, -2.277], [-4.783, 2.761, -2.277], [0.0, 0.0, -2.277], [-1.594, 2.761, -2.277], [-9.565, 0.0, -0.32], [-11.16, 2.761, -0.32], [-6.377, 0.0, -0.32], [-7.971, 2.761, -0.32], [-3.188, 0.0, -0.32], [-4.783, 2.761, -0.32], [0.0, 0.0, -0.32], [-1.594, 2.761, -0.32], [-11.16, 4.602, 0.32], [0.0, 1.841, 0.32], [-7.971, 4.602, 0.32], [-9.565, 1.841, 0.32], [-4.783, 4.602, 0.32], [-6.377, 1.841, 0.32], [-1.594, 4.602, 0.32], [-3.188, 1.841, 0.32], [-11.16, 4.602, 2.277], [0.0, 1.841, 2.277], [-7.971, 4.602, 2.277], [-9.565, 1.841, 2.277], [-4.783, 4.602, 2.277], [-6.377, 1.841, 2.277], [-1.594, 4.602, 2.277], [-3.188, 1.841, 2.277], [-9.565, 0.0, 2.917], [-11.16, 2.761, 2.917], [-6.377, 0.0, 2.917], [-7.971, 2.761, 2.917], [-3.188, 0.0, 2.917], [-4.783, 2.761, 2.917], [0.0, 0.0, 2.917], [-1.594, 2.761, 2.917], [-9.48, 0.046, 4.824], [-11.189, 2.77, 4.875], [-6.336, -0.019, 4.893], [-8.052, 2.799, 4.819], [-3.173, -0.046, 4.942], [-4.821, 2.723, 4.898], [0.048, 0.0, 4.873], [-1.663, 2.771, 4.814], [-11.066, 4.621, 5.584], [-0.031, 1.857, 5.559], [-7.929, 4.599, 5.526], [-9.618, 1.849, 5.535], [-4.799, 4.539, 5.558], [-6.479, 1.836, 5.575], [-1.5, 4.575, 5.492], [-3.216, 1.822, 5.496], [-1.433, 4.394, 7.557], [-1.141, 2.372, 7.658], [-7.895, 4.404, 7.594], [-9.535, 1.618, 7.589], [-7.638, 2.385, 7.66], [-3.059, 1.687, 7.509], [-9.791, 5.126, 7.675], [-0.015, 5.151, 8.633], [-3.056, -0.18, 7.868], [0.002, 1.542, 9.004], [-6.344, 5.209, 8.514], [-10.906, 2.349, 8.756], [-4.499, 2.605, 8.438], [-11.038, 4.329, 8.967], [-6.236, 1.664, 8.872], [-4.718, 4.423, 7.643], [-0.575, 4.664, 10.562], [-1.854, -0.406, 10.904], [-5.999, 4.917, 10.517], [-10.7, 2.155, 10.712], [-4.047, 2.602, 10.369], [-0.089, 1.546, 11.168], [-11.198, 4.256, 11.092], [-5.79, 1.51, 10.905], [-3.843, 4.327, 11.309], [-7.466, 4.209, 11.876], [-7.489, 2.116, 12.037], [-9.532, 1.465, 12.263], [-9.426, 4.902, 12.122], [-2.706, 1.825, 12.458], [-1.007, 4.487, 12.863], [-12.033, 0.322, 12.735], [-12.143, 3.091, 12.788], [-5.592, 4.781, 13.758], [-10.839, 4.447, 14.071], [0.199, 1.708, 14.366], [-6.498, 1.939, 14.241], [-3.13, 0.427, 14.87], [-3.229, 3.206, 14.815], [-9.502, 1.869, 14.964], [-8.256, 4.648, 15.409], [-0.624, 4.576, 15.88], [-5.752, 4.612, 16.56], [-7.605, 1.879, 17.09], [-10.932, 3.225, 17.15], [-10.869, 0.474, 17.098], [-4.497, 1.88, 17.129], [-1.226, 1.891, 17.104], [-3.232, 4.658, 17.812], [-8.325, 4.631, 18.341], [-0.67, 4.674, 18.923], [-2.649, 1.913, 19.528], [-5.818, 3.246, 19.54], [-5.831, 0.497, 19.529], [0.592, 1.866, 19.534], [-8.944, 1.868, 19.564], [-10.871, 4.632, 20.118], [-3.27, 4.639, 20.803], [-8.322, 4.618, 21.321]]}}], "notes_on_the_results": {"notes": ["in cell 1 one or more of the contact's atoms have at least four N neighbours, as in their nitride, which the mixed layer's thickness can miss; the barrier is that of this reacted interface", "in cell 1 the two interfaces together hold much more N than the semiconductor's formula gives, as the search could add and remove atoms; a real contact with less N to draw on could have another barrier", "in its cell the two crystals have mixed, so the interface isn't abrupt: the barrier there is that of the mixed layer found, and not of the contact's own crystal and face, and the interface energy includes the heat of that reaction, as far as this thin cell and short search let it go", "the search could add or remove atoms at the chemical potentials given, as if from a reservoir, and the interface energy includes what that gained; had the two crystals been their only source, with pure elements left over, the same cells would give 0.60 J/m², or less if those elements reacted in turn"]}, "run_times": ["structure search with the learned potential PET-MAD (184 atoms): 635 s on 16 vCPUs (AMD EPYC).", "r²SCAN relaxation in our DFT code (184 atoms): 686 s on 16 vCPUs (Intel Xeon).", "r²SCAN single point in our DFT code (184 atoms): 1,035 s on 16 vCPUs (AMD EPYC)."]}